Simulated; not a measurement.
{"formula": "AgZn2F6", "space_group": "C2/m", "property": "band gap and magnetic moments under pressure", "method": {"name": "r²SCAN, from cells of slightly less and more volume with the shape and atoms relaxed, at 0 K", "program": "dft", "known_error": "In our tests of r²SCAN on nine mostly stiff crystals without moments, the gap's dE/d ln V was on average 1.0 eV from the measured one and its dE/dP 7 meV per GPa, though a soft crystal's error per GPa can be many times that, and those tests say nothing of a magnet's slopes."}, "notes": ["The remaining notes are on the crystal's structure and ground state.", "r²SCAN can choose the wrong magnetic order, or give one to a crystal that really has none."], "caution": "Some of these results are doubtful; see the notes after them.", "values": {"gap_slope_with_pressure_meV_per_GPa": -10.7, "gap_slope_with_log_volume_eV": 0.88, "least_direct_gap_slope_with_log_volume_eV": 0.58, "log_moment_slope_with_log_volume": -0.05, "hydrostatic_bulk_modulus_GPa": 82.8}, "structure": {"cell": {"a": 5.216, "b": 9.223, "c": 4.712, "beta": 93.6}, "sites": [["Ag", "2a", 0, 0, 0], ["Zn", "4h", 0, 0.3301, 0.5], ["F", "4i", 0.3361, 0, 0.2677], ["F", "8j", 0.1916, 0.1751, 0.7278]], "relaxed_in": "r²SCAN", "starting_structure": "a calculated one from the Alexandria database"}, "ground_state": {"method": "r²SCAN", "program": "dft", "energy_above_hull_meV_per_atom": 44, "band_gap_eV": 0.42, "magnetic_order": "antiferromagnetic"}, "notes_on_the_results": {"notes": ["With 2% less and more volume (steps of 0.02 in ln V), and the shape and atoms relaxed, in the same magnetic order, the pressure changes by +1.73 and −1.58 GPa, which is a bulk modulus of 82.8 GPa. Each 1% of volume changes a by 0.13%, b by 0.17% and c by 0.71%, and the angles too.", "The r²SCAN gap changes by −18 meV when squeezed and by +17 meV when stretched, so dE/d ln V is 0.88 eV and dE/dP is −10.7 meV per GPa.", "The least direct gap changes by −12 meV when squeezed and by +11 meV when stretched, so its dE/d ln V is 0.58 eV and its dE/dP is −7.0 meV per GPa.", "The integral of the spin density's size, which is 0.11 μB per atom, changes by +0.10% when squeezed and by −0.10% when stretched, so d ln m/d ln V is −0.05.", "In this method a strain lowers the structure's energy, so it is mechanically unstable, and these results are for it with its symmetry kept.", "A slope of under 1 eV in the volume is within the method's error, so even its sign is unsure.", "The remaining notes are on the crystal's structure and ground state.", "The crystal's relaxation began in space group P-31m with 9 atoms in the primitive cell, and didn't keep that symmetry.", "Against the structure on which the magnetic orders were first compared, the lowest one's relaxation strains the crystal by up to 3.6% and shifts atoms by up to 0.08 Å.", "Without a U, the gap in r²SCAN of a compound with moments on an open d shell can be several times too narrow."]}, "run_times": {"this_property": ["r²SCAN relaxation in a fixed cell, 7 runs (18 atoms, 160 k-points, spin-polarised): from 12 s (3 steps) to 29 s (4 steps) on 16 vCPUs (AMD EPYC), summing to 2.4 min.", "r²SCAN single point with band energies, 3 runs (18 atoms, 160 k-points, spin-polarised): from 15 s (bands at 61 k-points) to 18 s (bands at 62 k-points) on 16 vCPUs (AMD EPYC), summing to 49 s.", "Together these used 52 vCPU-minutes."]}}